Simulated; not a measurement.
{"material": "amorphous SiO₂/largely crystalline HfO₂ with an oxide layer of 50% Ta and 50% V", "family": "dipole layers between amorphous silica and largely crystalline hafnia", "design": {"dopant": "Ta", "codopant": "V", "share": 50}, "added_cations_1e14_per_cm2": {"Ta": 3.63, "V": 3.63}, "method": "Learned potentials made this structure. NEP89 quenched the two films, and PET-MAD relaxed them, and then, with every mass set to 25 u, melted the middle of the stack at 5000 K, held it at 3200 K for 4.5 ps, cooled it to 1400 K in 9 ps and then to 100 K, and relaxed it. r²SCAN at 500 eV (PAW, Γ point, dipole correction) then relaxed it for up to 12 steps, towards 0.12 eV/Å. Atoms tagged 0 stayed where the potentials put them, and those tagged 2 moved as one body. The undoped stacks' and crystalline oxides' values were calculated beforehand in the DFT code, with the same PAW files. A threshold shift is the vacuum step of a blank, which is the same stack with a layer of HfO₂, less this stack's.", "check_against_measurements": "This method missed its check: for six elements, differences between mean shifts were 0.32 V off, where 0.25 was allowed and predicting no change gives 0.44. That supports a large change's direction, and not its size. The other quantities are unchecked. No measured shift was compared for V.", "limits": "There is no silicon channel, gate metal or fixed charge, and the layer was put at the interface by hand. The potentials have no explicit long-range electrostatics. PET-MAD's energies favour large dipoles more than r²SCAN's do, so it probably exaggerates differences between layers. The slab's free faces can set its gap. The melt's height is fixed by an assumed volume for each oxide, which the added thickness mostly repeats.", "note": "This is one small glass. Its step scatters from glass to glass by 0.6 to 1.2 V, depending on the layer, so only the mean of many is a prediction. A state's shares are as the DFT code divides it among the atoms, and another division would give other shares.", "zero_of_the_shifts": "The blank only adds HfO₂ to HfO₂, which should shift nothing, yet its vacuum step lies 0.26 ± 0.05 V from that of the stack with no layer, for an unknown cause. So the zero of these shifts is unsure by about that much, and those from the blank were mostly more negative than the measured ones.", "threshold_shift_of_all_cells_V": {"mean": -0.324, "standard_error": 0.056, "cells": 124, "mean_from_the_stack_with_no_layer": -0.07}, "r2SCAN": {"vacuum_step_hafnia_less_silica_eV": -1.318, "slab_gap_eV": 2.276, "highest_filled_state_shares": {"O": 0.96, "Si": 0.0, "Hf": 0.04, "V": 0.0, "Ta": 0.0}, "lowest_empty_state_shares": {"O": 0.27, "Si": 0.0, "Hf": 0.01, "V": 0.71, "Ta": 0.01}, "threshold_shift_V": -0.3, "largest_force_left_eV_per_angstrom": 0.074, "dopants": {"Ta": {"effective_coordination_number": 5.29, "oxygen_bond_angstrom": 1.949, "share_of_its_oxygens_on_Si": 0.05, "share_of_its_oxygens_on_Hf": 0.63}, "V": {"effective_coordination_number": 3.81, "oxygen_bond_angstrom": 1.713, "share_of_its_oxygens_on_Si": 0.07, "share_of_its_oxygens_on_Hf": 0.57}}, "Si_O_Si_bridges": 47, "oxygens_on_one_Si": 2, "O_O_bonds": 0}, "structure_from_the_learned_potentials": {"cell_angstrom": [10.5, 10.5, 30.0], "elements": "O O O O Si O Si O O O O O Si O O Si Si Si O Si Si O O O Si O Si O O Si O O O Si O O O O O Si Si O O Si O O O O O Si Si O O O O O O Si Si O Si O O O Si Si O O Si O O Si O O Hf Hf O O O O O O O O O Hf Hf O Hf O Hf Hf Hf Hf O O Hf O Hf O O O O O O O O Hf Hf O Hf Hf Hf O O O Hf O O O O O O Hf O Hf O O O O O O Hf Hf O O O Hf O O O O Hf Hf O O O O O O O O O O O V Ta O O O V Ta O O V Ta V O O O Ta O", "tags": "1011000011011110101110010000111011011111000100010111010000001110010100101121121211222112121112222122121112122222112222212112111112122121111222121111111111111111111111111111", "positions_angstrom": [[3.429, 7.996, 10.393], [8.443, 6.073, 7.885], [6.31, 5.255, 12.528], [4.979, 9.673, 11.828], [9.724, 2.888, 8.366], [2.887, 0.908, 8.07], [4.263, 3.494, 7.038], [10.034, 6.24, 5.875], [0.69, 9.064, 10.294], [10.224, 9.47, 12.804], [4.219, 4.968, 6.371], [9.985, 6.428, 10.3], [3.402, 1.906, 9.39], [2.421, 5.443, 10.12], [0.896, 4.524, 11.853], [7.697, 0.242, 5.896], [9.658, 0.343, 13.468], [8.454, 5.959, 6.251], [6.997, 1.052, 11.298], [2.378, 4.212, 11.188], [4.821, 5.688, 12.031], [3.634, 6.554, 8.233], [2.22, 6.694, 6.069], [9.517, 1.302, 12.165], [1.938, 1.7, 6.984], [7.77, 4.581, 5.661], [6.352, 8.117, 6.155], [4.83, 7.526, 6.011], [7.726, 5.311, 10.243], [5.738, 0.158, 10.781], [7.958, 3.308, 11.807], [3.028, 2.708, 6.282], [8.903, 8.841, 9.076], [9.018, 5.593, 9.303], [8.655, 2.882, 7.179], [9.052, 2.039, 9.654], [4.965, 5.905, 10.423], [3.655, 4.529, 12.205], [2.457, 2.683, 10.542], [8.39, 1.9, 11.163], [7.491, 9.409, 8.539], [9.236, 10.458, 5.452], [0.541, 7.594, 7.97], [0.879, 8.746, 11.912], [6.641, 9.567, 5.423], [3.904, 3.24, 8.631], [10.012, 4.357, 9.001], [6.466, 9.716, 9.716], [6.643, 8.289, 7.738], [3.6, 6.507, 9.789], [7.71, 4.878, 11.808], [4.292, 6.836, 16.464], [7.672, 0.173, 7.53], [0.742, 7.17, 12.313], [0.144, 10.117, 7.737], [0.609, 8.67, 5.568], [5.844, 3.1, 6.867], [0.024, 8.908, 8.818], [0.727, 7.261, 6.369], [7.322, 1.73, 5.344], [10.473, 5.877, 11.766], [0.108, 0.717, 14.719], [2.388, 9.151, 12.385], [1.306, 0.767, 5.812], [0.179, 10.134, 6.107], [3.828, 8.523, 11.908], [0.671, 2.4, 7.785], [9.04, 5.543, 12.592], [3.73, 6.478, 6.636], [7.495, 7.1, 5.609], [4.581, 1.101, 10.129], [7.357, 3.101, 6.25], [10.325, 9.008, 21.003], [5.098, 4.628, 17.276], [7.416, 7.081, 24.228], [1.356, 3.884, 20.47], [4.098, 9.163, 17.516], [8.564, 1.831, 24.656], [10.439, 3.569, 19.173], [8.89, 3.582, 22.843], [8.516, 3.206, 14.778], [2.236, 8.614, 20.17], [3.314, 5.327, 24.654], [0.916, 3.578, 22.65], [0.877, 8.83, 24.609], [1.056, 0.139, 20.472], [9.063, 1.831, 19.292], [8.565, 8.829, 24.656], [6.5, 3.558, 20.606], [6.164, 3.583, 22.644], [6.242, 6.627, 16.818], [8.976, 5.193, 15.295], [0.718, 7.228, 20.484], [7.416, 3.581, 24.23], [3.32, 8.834, 24.653], [6.123, 8.832, 24.598], [4.756, 8.833, 23.123], [9.797, 7.148, 19.041], [10.007, 8.831, 23.134], [3.319, 1.831, 24.652], [7.177, 6.35, 18.631], [3.635, 3.581, 22.835], [2.205, 1.979, 20.731], [3.858, 2.075, 17.269], [2.074, 5.782, 19.868], [3.64, 7.082, 22.843], [4.548, 7.117, 19.099], [4.755, 1.833, 23.123], [7.419, 0.08, 24.23], [0.875, 1.832, 24.611], [10.007, 1.832, 23.135], [2.169, 3.58, 24.233], [6.714, 10.365, 20.576], [7.456, 8.487, 20.255], [8.888, 7.084, 22.838], [6.119, 5.332, 24.6], [2.169, 7.081, 24.234], [6.166, 7.08, 22.642], [0.918, 7.084, 22.649], [5.066, 5.156, 20.96], [3.639, 0.084, 22.836], [8.943, 1.553, 16.879], [10.189, 6.864, 15.569], [2.174, 0.081, 24.235], [2.433, 4.718, 16.561], [6.2, 6.807, 20.468], [8.076, 0.041, 19.01], [10.153, 1.605, 20.996], [4.826, 2.084, 21.056], [0.871, 5.335, 24.602], [9.071, 4.996, 17.167], [8.561, 5.334, 24.653], [4.753, 5.331, 23.125], [3.294, 5.653, 18.183], [6.123, 1.834, 24.597], [5.047, 8.77, 20.995], [10.326, 5.375, 20.995], [8.974, 5.186, 19.182], [7.514, 1.738, 20.811], [8.892, 0.081, 22.844], [0.918, 0.08, 22.654], [6.167, 0.08, 22.643], [8.427, 8.614, 18.349], [10.003, 5.334, 23.129], [7.621, 5.293, 20.819], [1.081, 2.16, 16.709], [5.148, 0.173, 19.372], [9.684, 9.382, 16.962], [1.867, 9.745, 16.278], [0.214, 0.583, 18.675], [0.542, 4.603, 14.981], [3.058, 3.685, 19.144], [2.753, 0.226, 19.195], [4.331, 9.179, 14.629], [7.172, 5.95, 15.267], [1.694, 3.364, 15.659], [3.343, 8.474, 15.862], [1.803, 6.916, 17.407], [6.383, 2.136, 16.084], [7.01, 8.405, 17.036], [1.238, 6.255, 15.861], [3.744, 1.874, 19.492], [2.189, 7.144, 14.816], [5.583, 2.695, 18.887], [8.019, 1.786, 15.494], [3.938, 9.068, 19.347], [5.278, 2.917, 17.218], [8.186, 0.496, 14.279], [7.886, 3.469, 19.039], [2.637, 2.769, 14.539], [0.386, 0.26, 16.616], [4.345, 7.132, 12.648]]}, "structure_after_r2SCAN": {"cell_angstrom": [10.5, 10.5, 30.0], "elements": "O O O O Si O Si O O O O O Si O O Si Si Si O Si Si O O O Si O Si O O Si O O O Si O O O O O Si Si O O Si O O O O O Si Si O O O O O O Si Si O Si O O O Si Si O O Si O O Si O O Hf Hf O O O O O O O O O Hf Hf O Hf O Hf Hf Hf Hf O O Hf O Hf O O O O O O O O Hf Hf O Hf Hf Hf O O O Hf O O O O O O Hf O Hf O O O O O O Hf Hf O O O Hf O O O O Hf Hf O O O O O O O O O O O V Ta O O O V Ta O O V Ta V O O O Ta O", "tags": "1011000011011110101110010000111011011111000100010111010000001110010100101121121211222112121112222122121112122222112222212112111112122121111222121111111111111111111111111111", "positions_angstrom": [[3.499, 7.962, 10.409], [8.443, 6.073, 7.885], [6.346, 5.155, 12.508], [5.015, 9.678, 11.796], [9.724, 2.888, 8.366], [2.887, 0.908, 8.07], [4.263, 3.494, 7.038], [10.034, 6.24, 5.875], [0.744, 9.041, 10.267], [10.283, 9.353, 12.752], [4.219, 4.968, 6.371], [9.983, 6.436, 10.277], [3.412, 1.895, 9.377], [2.446, 5.421, 10.105], [0.896, 4.466, 11.781], [7.697, 0.242, 5.896], [9.767, 0.264, 13.342], [8.454, 5.959, 6.251], [6.999, 1.093, 11.275], [2.4, 4.183, 11.163], [4.872, 5.628, 11.998], [3.634, 6.554, 8.233], [2.22, 6.694, 6.069], [9.582, 1.184, 12.025], [1.938, 1.7, 6.984], [7.77, 4.581, 5.661], [6.352, 8.117, 6.155], [4.83, 7.526, 6.011], [7.742, 5.271, 10.244], [5.755, 0.174, 10.767], [8.094, 3.279, 11.818], [3.028, 2.708, 6.282], [8.905, 8.843, 9.082], [9.016, 5.587, 9.294], [8.655, 2.882, 7.179], [9.05, 2.022, 9.614], [4.997, 5.838, 10.389], [3.672, 4.507, 12.179], [2.47, 2.652, 10.531], [8.427, 1.869, 11.124], [7.491, 9.409, 8.539], [9.236, 10.458, 5.452], [0.541, 7.594, 7.97], [0.964, 8.675, 11.865], [6.641, 9.567, 5.423], [3.904, 3.24, 8.631], [10.012, 4.357, 9.001], [6.49, 9.724, 9.721], [6.643, 8.289, 7.738], [3.635, 6.48, 9.786], [7.763, 4.831, 11.802], [4.55, 6.791, 16.18], [7.672, 0.173, 7.53], [0.848, 7.093, 12.243], [0.144, 10.117, 7.737], [0.609, 8.67, 5.568], [5.844, 3.1, 6.867], [0.024, 8.908, 8.818], [0.727, 7.261, 6.369], [7.322, 1.73, 5.344], [10.517, 5.842, 11.702], [0.267, 0.718, 14.522], [2.449, 9.105, 12.375], [1.306, 0.767, 5.812], [0.179, 10.134, 6.107], [3.91, 8.496, 11.924], [0.671, 2.4, 7.785], [9.098, 5.527, 12.569], [3.73, 6.478, 6.636], [7.495, 7.1, 5.609], [4.604, 1.102, 10.096], [7.357, 3.101, 6.25], [10.703, 8.958, 20.748], [5.387, 4.627, 17.068], [7.798, 7.023, 23.971], [1.718, 3.826, 20.222], [4.399, 9.117, 17.236], [8.946, 1.774, 24.399], [10.808, 3.501, 18.94], [9.272, 3.525, 22.586], [8.859, 3.131, 14.602], [2.601, 8.542, 19.881], [3.696, 5.27, 24.397], [1.299, 3.521, 22.394], [1.26, 8.773, 24.352], [1.419, 0.089, 20.226], [9.402, 1.776, 19.055], [8.948, 8.772, 24.4], [6.865, 3.512, 20.354], [6.547, 3.526, 22.387], [6.501, 6.668, 16.638], [9.271, 5.138, 15.101], [1.081, 7.176, 20.23], [7.799, 3.524, 23.973], [3.702, 8.777, 24.396], [6.506, 8.775, 24.341], [5.138, 8.776, 22.866], [10.161, 7.09, 18.799], [10.39, 8.774, 22.877], [3.701, 1.774, 24.395], [7.577, 6.347, 18.366], [4.018, 3.524, 22.578], [2.581, 1.927, 20.5], [4.167, 2.014, 17.052], [2.434, 5.734, 19.62], [4.022, 7.024, 22.586], [4.952, 7.066, 18.785], [5.138, 1.776, 22.866], [7.802, 0.022, 23.973], [1.257, 1.775, 24.354], [10.389, 1.775, 22.878], [2.551, 3.522, 23.976], [7.053, 10.332, 20.316], [7.808, 8.44, 20.048], [9.271, 7.027, 22.581], [6.501, 5.274, 24.343], [2.551, 7.024, 23.977], [6.548, 7.022, 22.385], [1.3, 7.026, 22.392], [5.43, 5.104, 20.692], [4.021, 0.026, 22.579], [9.197, 1.506, 16.731], [10.451, 6.831, 15.363], [2.556, 0.023, 23.978], [2.696, 4.673, 16.344], [6.572, 6.759, 20.213], [8.436, -0.034, 18.797], [10.534, 1.551, 20.746], [5.217, 2.007, 20.795], [1.254, 5.278, 24.345], [9.518, 4.892, 16.949], [8.944, 5.276, 24.396], [5.135, 5.273, 22.868], [3.61, 5.614, 17.929], [6.505, 1.776, 24.34], [5.391, 8.716, 20.727], [10.696, 5.319, 20.741], [9.356, 5.127, 18.94], [7.88, 1.694, 20.562], [9.274, 0.024, 22.587], [1.3, 0.023, 22.397], [6.549, 0.023, 22.386], [8.748, 8.535, 18.129], [10.385, 5.277, 22.872], [7.981, 5.257, 20.562], [1.334, 2.145, 16.455], [5.502, 0.121, 19.082], [9.982, 9.334, 16.733], [2.133, 9.726, 16.021], [0.571, 0.538, 18.428], [0.841, 4.597, 14.706], [3.406, 3.634, 18.905], [3.111, 0.177, 18.954], [4.523, 9.131, 14.344], [7.471, 5.89, 15.17], [1.956, 3.341, 15.412], [3.585, 8.431, 15.619], [2.107, 6.899, 17.167], [6.663, 2.184, 15.83], [7.295, 8.431, 16.837], [1.499, 6.212, 15.648], [4.095, 1.826, 19.248], [2.424, 7.104, 14.584], [5.943, 2.655, 18.618], [8.291, 1.748, 15.332], [4.294, 9.019, 19.071], [5.556, 2.914, 16.98], [8.326, 0.403, 14.178], [8.244, 3.426, 18.799], [2.922, 2.719, 14.326], [0.652, 0.229, 16.399], [4.459, 7.088, 12.608]]}, "run_times": ["melt and quench of 2 cells with the learned potential PET-MAD, 64 runs (172 atoms): 1,992 to 7,139 s each on 4 vCPUs (AMD EPYC, Intel Xeon).", "r²SCAN relaxation, 128 runs (172 atoms): 123 to 1,000 s each on 16 vCPUs (AMD EPYC, Intel Xeon).", "HSE06 single point, 4 runs (172 atoms): 624 to 1,039 s each on 16 vCPUs (AMD EPYC, Intel Xeon)."]}